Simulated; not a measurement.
{"formula": "Sr2BiIn3O8", "space_group": "R3m", "property": "Bader charges", "method": {"name": "r²SCAN, with Bader's analysis of the density", "program": "our DFT code", "known_error": "In our tests on over 100 crystals, our DFT code's and VASP's mean charges of an element differed by 0.01 e in the median, and by about 0.3 e at most, in perchlorates, where our DFT code's match a calculation with all the electrons."}, "notes": ["Sites are numbered by element in the order of the structure's list, and are given only where an element's atoms differ by 0.05 e or more.", "A Bader charge is not an oxidation state: in a salt it's usually smaller, and in an alloy it also counts how the atoms share the space.", "Our own script averages the atoms' charges, and gives any maximum of the density on a bond between two like atoms of a non-metal or metalloid to those atoms.", "The values leave out spin–orbit coupling.", "The remaining notes are on the crystal's structure and ground state.", "With spin–orbit coupling a gap in r²SCAN is usually too narrow, so it needn't be nearer the real one than the gap without."], "structure": {"cell": {"a": 6.616, "c": 17.718}, "sites": [["Sr", "3a", 0, 0, 0], ["Sr", "3a", 0, 0, 0.3737], ["Bi", "3a", 0, 0, 0.6177], ["In", "9b", 0.1705, 0.8295, 0.8306], ["O", "3a", 0, 0, 0.232], ["O", "3a", 0, 0, 0.7783], ["O", "9b", 0.1505, 0.8495, 0.0975], ["O", "9b", 0.1705, 0.8295, 0.569]], "relaxed_in": "r²SCAN", "starting_structure": "a calculated one from the Alexandria database"}, "values": {"mean_charges_e": {"Sr": 1.59, "Bi": 1.77, "In": 1.92, "O": -1.34}, "charges_of_unlike_sites_e": {"O1": -1.35, "O2": -1.3, "O3": -1.39, "O4": -1.3}, "mean_basin_volumes_Å3": {"Sr": 18.2, "Bi": 25.0, "In": 12.2, "O": 15.7}}, "ground_state": {"method": "r²SCAN", "program": "our DFT code", "energy_above_hull_meV_per_atom": 97, "magnetic_order": "none"}, "notes_on_the_results": {"notes": ["The remaining notes are on the crystal's structure and ground state.", "Without spin–orbit coupling, a wide gap in r²SCAN of an oxide of Bi is typically within about 10% of the measured edge of absorption."]}, "run_times": {"this_property": ["Our DFT code, r²SCAN single point with Bader charges (14 atoms, 6×6×6 k-mesh): 25 s on 4 vCPUs (AMD EPYC)."]}}